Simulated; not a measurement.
{"series": "A metal's adatom takes a ligand from the terrace and desorbs (the metal and its face: Ag on Ag(111); the atoms of that element that it already has: 1; its other ligands, which are O atoms: 0; the atoms of that element on the cell's terrace: 4)", "what_changes": "the element that it takes", "about": "These values are gathered from the members' own records, and the series may have further members that aren't given here. A pair of members is compared in the methods that have both. The methods disagree on it if two put it in opposite orders, each by more than any stated margin, and it's otherwise too close to tell if one is within that margin. Signs are counted likewise. A percentage is null where the mean size is within the margin. Agreement between methods doesn't show that they're right.", "quantities": [{"quantity": "the barrier to the ligand's uptake, from the lowest earlier minimum, in eV", "methods_and_checks": ["Plane-wave PAW DFT on slabs in the DFT code, with no zero-point terms. A learned potential proposed the structures, r²SCAN+rVV10 converged them, and any other method is a single point on those. This sort of step hasn't been checked against measurements. In a related check of 14 measured bonds of H, O, Cl and I atoms to metals, r²SCAN+rVV10 overbound by a mean 12% (28% in the four with a halogen), where RPBE erred by 5%. RPBE has no dispersion term, so can put a state that dispersion binds, as it does a large adsorbed molecule, far too high. The methods' agreement is therefore also counted without it. Each member's path starts from just one arrangement. So a difference of several tenths of an eV, or as much as a barrier itself, may only reflect the side from which the ligand comes, or a missed path."], "members": [{"member": "F", "note": "Its own record lists a doubt. Its path ends 0.16 eV above the lowest adsorbed product found.", "r²SCAN+rVV10": 0.11, "rev-vdW-DF2": 0.11, "RPBE": 0.07}, {"member": "Cl", "note": "Its own record lists a doubt. Its path ends 0.32 eV above the lowest adsorbed product found. ", "r²SCAN+rVV10": 0.08, "rev-vdW-DF2": 0.08, "RPBE": 0.09}, {"member": "Br", "note": "Its own record lists a doubt. Its path ends 0.27 eV above the lowest adsorbed product found.", "r²SCAN+rVV10": 0.03, "rev-vdW-DF2": 0.03, "RPBE": 0.03}], "agreement": {"margin": 0.03, "all methods but RPBE": {"on_each_member's_sign": {"agree": 2, "disagree": 0, "too_close_to_tell": 1}, "on_each_pair's_order": {"agree": 2, "disagree": 0, "too_close_to_tell": 1}}, "all methods": {"on_each_member's_sign": {"agree": 2, "disagree": 0, "too_close_to_tell": 1}, "on_each_pair's_order": {"agree": 2, "disagree": 0, "too_close_to_tell": 1}}, "rev-vdW-DF2 against r²SCAN+rVV10": {"on_each_member's_sign": {"agree": 2, "disagree": 0, "too_close_to_tell": 1}, "on_each_pair's_order": {"agree": 2, "disagree": 0, "too_close_to_tell": 1}, "mean_difference": 0.0, "mean_absolute_difference_as_percent_of_the_mean_size": 0.0, "mean_absolute_difference_in_changes_between_members_as_percent_of_their_mean_size": 0.0}, "RPBE against r²SCAN+rVV10": {"on_each_member's_sign": {"agree": 2, "disagree": 0, "too_close_to_tell": 1}, "on_each_pair's_order": {"agree": 2, "disagree": 0, "too_close_to_tell": 1}, "mean_difference": -0.01, "mean_absolute_difference_as_percent_of_the_mean_size": 22.7, "mean_absolute_difference_in_changes_between_members_as_percent_of_their_mean_size": 62.5}}}, {"quantity": "the reaction energy of the ligand's uptake, to the lowest adsorbed product found, in eV", "methods_and_checks": ["Plane-wave PAW DFT on slabs in the DFT code, with no zero-point terms. A learned potential proposed the structures, r²SCAN+rVV10 converged them, and any other method is a single point on those. This sort of step hasn't been checked against measurements. In a related check of 14 measured bonds of H, O, Cl and I atoms to metals, r²SCAN+rVV10 overbound by a mean 12% (28% in the four with a halogen), where RPBE erred by 5%. RPBE has no dispersion term, so can put a state that dispersion binds, as it does a large adsorbed molecule, far too high. The methods' agreement is therefore also counted without it."], "members": [{"member": "F", "note": "Its own record lists a doubt.", "r²SCAN+rVV10": -0.26, "rev-vdW-DF2": -0.26, "RPBE": -0.27}, {"member": "Cl", "note": "Its own record lists a doubt.", "r²SCAN+rVV10": -0.26, "rev-vdW-DF2": -0.27, "RPBE": -0.23}, {"member": "Br", "note": "Its own record lists a doubt.", "r²SCAN+rVV10": -0.32, "rev-vdW-DF2": -0.34, "RPBE": -0.42}], "agreement": {"margin": 0.03, "all methods but RPBE": {"on_each_member's_sign": {"agree": 3, "disagree": 0}, "on_each_pair's_order": {"agree": 2, "disagree": 0, "too_close_to_tell": 1}}, "all methods": {"on_each_member's_sign": {"agree": 3, "disagree": 0}, "on_each_pair's_order": {"agree": 2, "disagree": 0, "too_close_to_tell": 1}}, "rev-vdW-DF2 against r²SCAN+rVV10": {"on_each_member's_sign": {"agree": 3, "disagree": 0}, "on_each_pair's_order": {"agree": 2, "disagree": 0, "too_close_to_tell": 1}, "mean_difference": -0.01, "mean_absolute_difference_as_percent_of_the_mean_size": 3.6, "mean_absolute_difference_in_changes_between_members_as_percent_of_their_mean_size": 33.3}, "RPBE against r²SCAN+rVV10": {"on_each_member's_sign": {"agree": 3, "disagree": 0}, "on_each_pair's_order": {"agree": 2, "disagree": 0, "too_close_to_tell": 1}, "mean_difference": -0.0267, "mean_absolute_difference_as_percent_of_the_mean_size": 16.7, "mean_absolute_difference_in_changes_between_members_as_percent_of_their_mean_size": 216.7}}}, {"quantity": "the desorption energy of the lowest adsorbed product found, in eV", "methods_and_checks": ["Plane-wave PAW DFT on slabs in the DFT code, with no zero-point terms. A learned potential proposed the structures, r²SCAN+rVV10 converged them, and any other method is a single point on those. This sort of step hasn't been checked against measurements. In a related check of 14 measured bonds of H, O, Cl and I atoms to metals, r²SCAN+rVV10 overbound by a mean 12% (28% in the four with a halogen), where RPBE erred by 5%. RPBE has no dispersion term, so can put a state that dispersion binds, as it does a large adsorbed molecule, far too high. The methods' agreement is therefore also counted without it."], "members": [{"member": "F", "note": "Its own record lists a doubt.", "r²SCAN+rVV10": 3.9, "rev-vdW-DF2": 3.26, "RPBE": 2.3}, {"member": "Cl", "note": "Its own record lists a doubt.", "r²SCAN+rVV10": 3.99, "rev-vdW-DF2": 3.26, "RPBE": 1.96}, {"member": "Br", "note": "Its own record lists a doubt.", "r²SCAN+rVV10": 3.93, "rev-vdW-DF2": 3.23, "RPBE": 1.87}], "agreement": {"margin": 0.03, "all methods but RPBE": {"on_each_member's_sign": {"agree": 3, "disagree": 0}, "on_each_pair's_order": {"agree": 0, "disagree": 0, "too_close_to_tell": 3}}, "all methods": {"on_each_member's_sign": {"agree": 3, "disagree": 0}, "on_each_pair's_order": {"agree": 0, "disagree": 1, "too_close_to_tell": 2}}, "rev-vdW-DF2 against r²SCAN+rVV10": {"on_each_member's_sign": {"agree": 3, "disagree": 0}, "on_each_pair's_order": {"agree": 0, "disagree": 0, "too_close_to_tell": 3}, "mean_difference": -0.69, "mean_absolute_difference_as_percent_of_the_mean_size": 17.5, "mean_absolute_difference_in_changes_between_members_as_percent_of_their_mean_size": 100.0}, "RPBE against r²SCAN+rVV10": {"on_each_member's_sign": {"agree": 3, "disagree": 0}, "on_each_pair's_order": {"agree": 1, "disagree": 1, "too_close_to_tell": 1}, "mean_difference": -1.9, "mean_absolute_difference_as_percent_of_the_mean_size": 48.1, "mean_absolute_difference_in_changes_between_members_as_percent_of_their_mean_size": 511.1}}}, {"quantity": "the reaction energy, to the product in the gas, in eV", "methods_and_checks": ["Plane-wave PAW DFT on slabs in the DFT code, with no zero-point terms. A learned potential proposed the structures, r²SCAN+rVV10 converged them, and any other method is a single point on those. This sort of step hasn't been checked against measurements. In a related check of 14 measured bonds of H, O, Cl and I atoms to metals, r²SCAN+rVV10 overbound by a mean 12% (28% in the four with a halogen), where RPBE erred by 5%. RPBE has no dispersion term, so can put a state that dispersion binds, as it does a large adsorbed molecule, far too high. The methods' agreement is therefore also counted without it."], "members": [{"member": "F", "note": "Its own record lists a doubt.", "r²SCAN+rVV10": 3.63, "rev-vdW-DF2": 3.0, "RPBE": 2.03}, {"member": "Cl", "note": "Its own record lists a doubt.", "r²SCAN+rVV10": 3.73, "rev-vdW-DF2": 2.99, "RPBE": 1.73}, {"member": "Br", "note": "Its own record lists a doubt.", "r²SCAN+rVV10": 3.61, "rev-vdW-DF2": 2.89, "RPBE": 1.45}], "agreement": {"margin": 0.03, "all methods but RPBE": {"on_each_member's_sign": {"agree": 3, "disagree": 0}, "on_each_pair's_order": {"agree": 1, "disagree": 0, "too_close_to_tell": 2}}, "all methods": {"on_each_member's_sign": {"agree": 3, "disagree": 0}, "on_each_pair's_order": {"agree": 1, "disagree": 1, "too_close_to_tell": 1}}, "rev-vdW-DF2 against r²SCAN+rVV10": {"on_each_member's_sign": {"agree": 3, "disagree": 0}, "on_each_pair's_order": {"agree": 1, "disagree": 0, "too_close_to_tell": 2}, "mean_difference": -0.697, "mean_absolute_difference_as_percent_of_the_mean_size": 19.1, "mean_absolute_difference_in_changes_between_members_as_percent_of_their_mean_size": 91.7}, "RPBE against r²SCAN+rVV10": {"on_each_member's_sign": {"agree": 3, "disagree": 0}, "on_each_pair's_order": {"agree": 1, "disagree": 1, "too_close_to_tell": 1}, "mean_difference": -1.92, "mean_absolute_difference_as_percent_of_the_mean_size": 52.5, "mean_absolute_difference_in_changes_between_members_as_percent_of_their_mean_size": 466.7}}}]}